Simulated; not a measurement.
{"formula": "MnFe2Al3", "space_group": "Pmmm", "property": "magnetic moments under pressure", "method": {"name": "r²SCAN, from cells of slightly less and more volume with the shape and atoms relaxed, at 0 K", "program": "dft", "known_error": "In our tests of r²SCAN on three strongly magnetic metals, the net moment's fall with pressure was within 12% of the measured one in two of them, but three times too small in YFe₂, and in 29 crystals whose d ln m/d ln V was 1 or more, another meta-GGA found no magnetic order in half, and typically differed by a factor of two in the rest."}, "notes": ["The remaining notes are on the crystal's structure and ground state.", "r²SCAN puts the magnetic metals Cr, Fe and Co too low in energy beside many of their compounds, so one that has been made can seem unstable, most of all where that element is among its competing phases.", "r²SCAN can give a metal moments that are too large, or that the real one lacks, and can choose the wrong order."], "values": {"log_moment_slope_with_log_volume": 0.91, "hydrostatic_bulk_modulus_GPa": 125}, "structure": {"cell": {"a": 2.679, "b": 3.67, "c": 8.021}, "sites": [["Mn", "1a", 0, 0, 0], ["Fe", "2q", 0, 0, 0.3359], ["Al", "1h", 0.5, 0.5, 0.5], ["Al", "2t", 0.5, 0.5, 0.1697]], "relaxed_in": "r²SCAN", "starting_structure": "a calculated one from the Alexandria database"}, "ground_state": {"method": "r²SCAN", "program": "dft", "energy_above_hull_meV_per_atom": 2, "magnetic_order": "antiferromagnetic"}, "notes_on_the_results": {"notes": ["With 2% less and more volume (steps of 0.02 in ln V), and the shape and atoms relaxed, in the same magnetic order, the pressure changes by +2.60 and −2.39 GPa, which is a bulk modulus of 125 GPa. Each 1% of volume changes a by 0.27%, b by 0.45% and c by 0.28%.", "The integral of the spin density's size, which is 1.49 μB per atom, changes by −1.84% when squeezed and by +1.79% when stretched, so d ln m/d ln V is 0.91.", "The remaining notes are on the crystal's structure and ground state.", "The crystal's relaxation began in space group P4/mmm with 6 atoms in the primitive cell, and didn't keep that symmetry."]}, "run_times": {"this_property": ["r²SCAN relaxation in a fixed cell, 8 runs (12 atoms, 560 k-points, spin-polarised): from 43 s (1 step) to 4.0 min (3 steps) on 4 vCPUs (Intel Xeon), summing to 17 min."]}}